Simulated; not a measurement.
{"formula": "LaMoO4", "space_group": "C2/c", "property": "refractive index and optical absorption", "method": {"name": "r²SCAN+U by independent particles, moved to HSE06's gap, without excitons, local fields, phonons or spin–orbit coupling", "program": "dft", "known_error": "We have no test on magnets, and in our tests on 54 other crystals with direct gaps over 1.2 eV, it missed the refractive index measured below the gap by 3% on average."}, "notes": ["In a magnet one shift for all transitions is crude, and those within an ion's own shell, which colour many such crystals, are missing. r²SCAN+U misplaces the f levels of La, so the transitions from or to them are unreliable.", "The onsets share the error of HSE06's gap. In our one test on a magnet of a 4d or 5d metal HSE06's gap was about 2 eV wider than the measured one, and in 44 magnetic insulators of 3d metals it missed by 0.7 eV on average.", "The remaining notes are on the crystal's structure and ground state.", "The gap in r²SCAN+U may be too narrow, but a U on Mo or W can also open a gap in a crystal that is really a metal.", "r²SCAN+U can choose the wrong magnetic order, or give one to a crystal that really has none.", "A U can give moments to a compound with one d electron that really has none, as it does the metal SrVO₃, and VO₂, whose ions really pair."], "caution": "Some of these results are doubtful; see the notes after them.", "structure": {"cell": {"a": 7.212, "b": 11.55, "c": 5.153, "beta": 129.7}, "sites": [["La", "4e", 0, 0.1333, 0.25], ["Mo", "4e", 0, 0.5966, 0.25], ["O", "8f", 0.1382, 0.2985, 0.6447], ["O", "8f", 0.2297, 0.4655, 0.187]], "relaxed_in": "r²SCAN+U (U = 2.7 eV on Mo)", "starting_structure": "a calculated one from the Alexandria database"}, "values": {"refractive_index_at_long_wavelengths": 2.25, "electronic_permittivity": 5.05, "refractive_index_at_589_nm": 2.38, "refractive_index_at_589_nm_by_polarisation": {"at 39° from a": 2.34, "at 21° from b": 2.37, "at 10° from c": 2.42}, "birefringence_at_long_wavelengths": 0.097, "birefringence_at_589_nm": 0.074, "abbe_number": null, "onset_of_direct_absorption_at_1_per_μm_eV": 2.16, "onset_above_band_gap_eV": 0.72, "onset_of_direct_absorption_at_10_per_μm_eV": 3.97, "direct_absorption_at_589_nm_per_μm": 0.32, "efficiency_of_an_ideal_solar_cell_0.5_μm_thick_by_direct_absorption_percent": 10.2}, "ground_state": {"method": "r²SCAN+U", "program": "dft", "energy_above_hull_meV_per_atom": 10, "magnetic_order": "antiferromagnetic"}, "notes_on_the_results": {"notes": ["Every transition is moved up by 0.31 eV, which makes the least direct gap 1.45 eV, as in HSE06. That is also its band gap, to within 0.02 eV.", "The transition across r²SCAN+U's least direct gap is forbidden or nearly so: its Kane energy 2|p|²/m is under 0.01 eV. No transition at that point up to 3.0 eV higher has a mean Kane energy of 1 eV.", "Direct absorption that is under 1 per μm, but can still matter in a thick piece, begins at the least direct gap of 1.45 eV.", "Some polarisation reaches 1 per μm at 2.13 eV, and at 3.07 eV all of them do, a spread of 0.93 eV.", "Up to 8 eV, the mean ε₂, smoothed, has peaks of 0.25 at 2.3 eV, 0.83 at 3.2 eV and 4.8 at 5.5 eV.", "Light of 589 nm lies above the direct gap, so the index there is the real part of a complex one, which we haven't tested and which can change fast with the wavelength. The mean index rises by 0.0659 from 656 to 486 nm, for an Abbe number of 20.9, which doesn't count, since the crystal absorbs at or near those wavelengths.", "Sunlight (AM1.5G) offers 31.2 mA/cm² above the band gap of 1.44 eV, of which a film 500 nm thick on a mirror, with no reflection at its front, absorbs 9.9. With only the radiative loss of a perfect absorber with that gap, a film's efficiency would be 10.2%.", "HSE06 can hold up moments and open a false gap in a compound of a 4d or 5d metal that is really a metal, as many ruthenates and molybdates are.", "The remaining notes are on the crystal's structure and ground state.", "Learned potentials relaxed some other structures of this formula and put them higher, and DFT didn't calculate them, so one may still be lower.", "A U works against bonds between atoms of Mo or W, and favours moments in their place: in our tests with r²SCAN, it removed the pairs of MoO₂'s measured structure, and took the real La₂Mo₂O₇ from 9 to 67 meV per atom above the hull. Here such atoms have moments and lie near enough to bond, so those moments, the structure and any gap may be false, and the crystal may seem more stable than it is."]}, "run_times": {"this_property": ["HSE06 single point with band energies, 2 runs (24 atoms, 24 k-points, bands at 3 k-points, spin-polarised): 10 to 11 min each on 16 vCPUs (AMD EPYC).", "PBEsol+U single point, 2 runs (24 atoms, 8 k-points, spin-polarised): 9 to 10 s each on 4 vCPUs (AMD EPYC).", "PBEsol+U search for the lowest filling of the orbitals (24 atoms, 8 k-points, spin-polarised, light settings): 37 s on 4 vCPUs (AMD EPYC).", "r²SCAN+U single point with independent-particle optics, 2 runs (24 atoms, 120 k-points, spin-polarised): 2.3 min (1 k-point for the optics, 99 empty bands) and 73 min (140 empty bands) on 16 vCPUs.", "Together these used 26 vCPU-hours."]}}